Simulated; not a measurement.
{"series": "NH at the O vacancy of amorphous SiO₂ in a stack of monoclinic HfO₂(001) on amorphous SiO₂, by its depth at interface 1, monoclinic HfO₂(001) under amorphous SiO₂", "what_changes": "its depth, and with it the local bonds and strain, which differ from site to site", "about": "These values are gathered from the members' own records, and the series may have further members that aren't given here. A pair of members is compared in the methods that have both. The methods disagree on it if two put it in opposite orders, each by more than any stated margin, and it's otherwise too close to tell if one is within that margin. Signs are counted likewise. A percentage is null where the mean size is within the margin. Agreement between methods doesn't show that they're right.", "quantities": [{"quantity": "the binding energy against the free atoms or radicals, in eV, with the Fermi level at mid-gap in monoclinic HfO₂"}, {"quantity": "the energy that passivation takes up, in eV, with atoms exchanged with their elements and the Fermi level at mid-gap in monoclinic HfO₂"}, {"quantity": "the level +6/+5 with the passivant, in eV over the valence edge of monoclinic HfO₂", "methods_and_checks": ["Plane-wave PAW DFT, with waves that fade out about a cutoff of 510 eV and end at 561, the one k-point (¼, ¼, ¼) and 0.01 eV of Gaussian smearing. The meta-GGA r²SCAN and the screened hybrid HSE06 each relaxed all the atoms, at a fixed lattice. The learned potential PET-MAD proposed the forms. Each defect is in its lowest held charge, and a group such as OH is whole unless a note says otherwise. A layer's band edges are calculated apart, in the same functional on a k-mesh, and lined up by the potential at its inner atoms. They are the bulk material's, and lack a thin layer's confinement, though a monolayer's are those of the lone sheet. A crystal's have r²SCAN's shift from spin–orbit coupling, which nothing else has, and a glass's lie in the tails of its bands. Against 10 measured activation energies of H₂'s reaction with dangling bonds and of the H's loss, with zero-point terms, HSE06 was 0.35 eV off on average (16% of their size). That missed our marks, but beat predicting no change between like cases. The others' mean misses were: HISS 0.36 eV (17%), r²SCAN 0.39 eV (18%). At the Si and Ge of a channel, its barriers counted from H₂ in the gas were on average 0.33 eV too low (21%), and its energies to free an H atom 0.48 eV too high (18%). Some of the measured barriers count from H₂ dissolved in the oxide, which could move that first error by 0.1 eV (6%) either way. Those are all in Si, SiGe, SiC or SiO₂, and no other material's, passivant's or step's energy was checked. r²SCAN's anharmonic X–H stretches were on average 2.6% from 12 measured ones, some of them on free surfaces. That failed our check, as it did no better between like cases than predicting no change. Against 10 measured levels of dangling bonds at Si and SiC under SiO₂, HSE06 was 0.58 eV off on average (28% of the gap). That failed our check, as it did no better between like cases than predicting no change. On Si its +1/0 levels were on average 0.31 eV too low (28%), and its 0/−1 levels 0.13 eV too high (12%). On SiC those of a C adatom over a second-layer C, which may not be the measured centre, were 2.01 eV too high (62%). Against 46 measured levels of main-group defects in bulk crystals, placed in the middle of such stacks' channels, HSE06 gave a value for 43, and was 0.13 eV off on average (7% of the gap). That missed our marks, but beat predicting no change between like cases. Against 24 measured levels of transition metals placed likewise, HSE06 was 0.18 eV off on average (13% of the gap). That passed our check. Against 9 measured levels in insulators, which are less surely assigned, HSE06 gave a value for 7, and was 0.54 eV off on average (8% of the insulator's calculated gap), mostly too low. That missed our marks, but beat predicting no change between like cases. Against 36 measured valence offsets at insulators, HSE06 was 0.73 eV off on average (36% of their size), mostly too low. That missed our marks, but beat predicting no change between like cases. HSE06's isotropic hyperfine couplings were a median of 22% from 9 measured ones. That missed our marks, but beat predicting no change between like cases. For monoclinic HfO₂(001) on amorphous SiO₂, the HSE06 barrier for holes from monoclinic HfO₂ into amorphous SiO₂, as a mean over its interfaces, is 0.44 eV (43%) under the median of 2 laboratories' measurements."], "members": [{"member": "at a depth of -0.2 Å (O227, which was bonded to two Hf and one Si)", "note": "In HSE06's charge +6 the group has come apart, as H269 has left it. In HSE06's charge +6 the passivant has left the vacancy's neighbours, and bonds only to O211 and O233. That charge's energies and levels are those of the open vacancy with the passivant beside it. In HSE06's charge +5 the group has come apart, as H269 has left it. In HSE06's charge +4 the group has come apart, as H269 has left it. In HSE06's charge +3 the group has come apart, as H269 has left it. Bare: In r²SCAN the search found a lower electronic state for charge −2, whose energy is given without a relaxation of its own. Bare: In HSE06's charge +2 every held start rebonded, so that the defect left the site at which it was made, or spread into the glass. A level to a charge that stayed includes that rearrangement, which needn't be undone when the carrier returns. Bare: In charge +2 the atoms ended in different forms in HSE06 and r²SCAN, so part of their difference is one of structure. With the passivant: In HSE06's charge +3 every held start rebonded, so that the defect left the site at which it was made, or spread into the glass. A level to a charge that stayed includes that rearrangement, which needn't be undone when the carrier returns. With the passivant: In HSE06 charge +2 lies 0.95 eV lower, by its relaxation alone, once the defect has moved to a site nearby, which isn't counted here. With the passivant: In HSE06 these atoms have left their sites in the clean stack, by up to 2.2 Å: in charge +6, O233; in charge +5 and +4, N268 and O233. The energies and levels of such a charge include that rearrangement. With the passivant: In charge +2 the atoms ended in different forms in HSE06 and r²SCAN, so part of their difference is one of structure. ", "HSE06": 0.05}, {"member": "at a depth of 2.0 Å (O211, which was bonded to two Si)", "note": "In HSE06 these two charges are never the lowest together. In HSE06's charge +6 the group has come apart, as H269 has left it. In HSE06's charge +6 the passivant has left the vacancy's neighbours, and bonds only to O249. That charge's energies and levels are those of the open vacancy with the passivant beside it. In HSE06's charge +5 the group has come apart, as H269 has left it. In HSE06's charge +5 the passivant has left the vacancy's neighbours, and bonds only to O249. That charge's energies and levels are those of the open vacancy with the passivant beside it. Bare: In r²SCAN charge 0 lies 0.57 eV lower, by its relaxation alone, once the defect has moved to a site nearby, which isn't counted here. With the passivant: In HSE06 these atoms have left their sites in the clean stack, by up to 3.8 Å: in charge +6 and +5, Si163 and O249; in charge +4, O149; in charge +3, O249. The energies and levels of such a charge include that rearrangement. With the passivant: In charge +4 and +2 the atoms ended in different forms in HSE06 and r²SCAN, so part of their difference is one of structure. ", "TASK": 0.2}]}, {"quantity": "the level +5/+4 with the passivant, in eV over the valence edge of monoclinic HfO₂", "methods_and_checks": ["Plane-wave PAW DFT, with waves that fade out about a cutoff of 510 eV and end at 561, the one k-point (¼, ¼, ¼) and 0.01 eV of Gaussian smearing. The meta-GGA r²SCAN and the screened hybrid HSE06 each relaxed all the atoms, at a fixed lattice. The learned potential PET-MAD proposed the forms. Each defect is in its lowest held charge, and a group such as OH is whole unless a note says otherwise. A layer's band edges are calculated apart, in the same functional on a k-mesh, and lined up by the potential at its inner atoms. They are the bulk material's, and lack a thin layer's confinement, though a monolayer's are those of the lone sheet. A crystal's have r²SCAN's shift from spin–orbit coupling, which nothing else has, and a glass's lie in the tails of its bands. Against 10 measured activation energies of H₂'s reaction with dangling bonds and of the H's loss, with zero-point terms, HSE06 was 0.35 eV off on average (16% of their size). That missed our marks, but beat predicting no change between like cases. The others' mean misses were: HISS 0.36 eV (17%), r²SCAN 0.39 eV (18%). At the Si and Ge of a channel, its barriers counted from H₂ in the gas were on average 0.33 eV too low (21%), and its energies to free an H atom 0.48 eV too high (18%). Some of the measured barriers count from H₂ dissolved in the oxide, which could move that first error by 0.1 eV (6%) either way. Those are all in Si, SiGe, SiC or SiO₂, and no other material's, passivant's or step's energy was checked. r²SCAN's anharmonic X–H stretches were on average 2.6% from 12 measured ones, some of them on free surfaces. That failed our check, as it did no better between like cases than predicting no change. Against 10 measured levels of dangling bonds at Si and SiC under SiO₂, HSE06 was 0.58 eV off on average (28% of the gap). That failed our check, as it did no better between like cases than predicting no change. On Si its +1/0 levels were on average 0.31 eV too low (28%), and its 0/−1 levels 0.13 eV too high (12%). On SiC those of a C adatom over a second-layer C, which may not be the measured centre, were 2.01 eV too high (62%). Against 46 measured levels of main-group defects in bulk crystals, placed in the middle of such stacks' channels, HSE06 gave a value for 43, and was 0.13 eV off on average (7% of the gap). That missed our marks, but beat predicting no change between like cases. Against 24 measured levels of transition metals placed likewise, HSE06 was 0.18 eV off on average (13% of the gap). That passed our check. Against 9 measured levels in insulators, which are less surely assigned, HSE06 gave a value for 7, and was 0.54 eV off on average (8% of the insulator's calculated gap), mostly too low. That missed our marks, but beat predicting no change between like cases. Against 36 measured valence offsets at insulators, HSE06 was 0.73 eV off on average (36% of their size), mostly too low. That missed our marks, but beat predicting no change between like cases. HSE06's isotropic hyperfine couplings were a median of 22% from 9 measured ones. That missed our marks, but beat predicting no change between like cases. For monoclinic HfO₂(001) on amorphous SiO₂, the HSE06 barrier for holes from monoclinic HfO₂ into amorphous SiO₂, as a mean over its interfaces, is 0.44 eV (43%) under the median of 2 laboratories' measurements."], "members": [{"member": "at a depth of -0.2 Å (O227, which was bonded to two Hf and one Si)", "note": "In HSE06 these two charges are never the lowest together. In HSE06's charge +6 the group has come apart, as H269 has left it. In HSE06's charge +6 the passivant has left the vacancy's neighbours, and bonds only to O211 and O233. That charge's energies and levels are those of the open vacancy with the passivant beside it. In HSE06's charge +5 the group has come apart, as H269 has left it. In HSE06's charge +4 the group has come apart, as H269 has left it. In HSE06's charge +3 the group has come apart, as H269 has left it. Bare: In r²SCAN the search found a lower electronic state for charge −2, whose energy is given without a relaxation of its own. Bare: In HSE06's charge +2 every held start rebonded, so that the defect left the site at which it was made, or spread into the glass. A level to a charge that stayed includes that rearrangement, which needn't be undone when the carrier returns. Bare: In charge +2 the atoms ended in different forms in HSE06 and r²SCAN, so part of their difference is one of structure. With the passivant: In HSE06's charge +3 every held start rebonded, so that the defect left the site at which it was made, or spread into the glass. A level to a charge that stayed includes that rearrangement, which needn't be undone when the carrier returns. With the passivant: In HSE06 charge +2 lies 0.95 eV lower, by its relaxation alone, once the defect has moved to a site nearby, which isn't counted here. With the passivant: In HSE06 these atoms have left their sites in the clean stack, by up to 2.2 Å: in charge +6, O233; in charge +5 and +4, N268 and O233. The energies and levels of such a charge include that rearrangement. With the passivant: In charge +2 the atoms ended in different forms in HSE06 and r²SCAN, so part of their difference is one of structure. ", "HSE06": 1.05, "HISS": 1.62, "TASK": 0.51, "r²SCAN": 0.23}, {"member": "at a depth of 2.0 Å (O211, which was bonded to two Si)", "note": "In HSE06 these two charges are never the lowest together. In HSE06's charge +6 the group has come apart, as H269 has left it. In HSE06's charge +6 the passivant has left the vacancy's neighbours, and bonds only to O249. That charge's energies and levels are those of the open vacancy with the passivant beside it. In HSE06's charge +5 the group has come apart, as H269 has left it. In HSE06's charge +5 the passivant has left the vacancy's neighbours, and bonds only to O249. That charge's energies and levels are those of the open vacancy with the passivant beside it. Bare: In r²SCAN charge 0 lies 0.57 eV lower, by its relaxation alone, once the defect has moved to a site nearby, which isn't counted here. With the passivant: In HSE06 these atoms have left their sites in the clean stack, by up to 3.8 Å: in charge +6 and +5, Si163 and O249; in charge +4, O149; in charge +3, O249. The energies and levels of such a charge include that rearrangement. With the passivant: In charge +4 and +2 the atoms ended in different forms in HSE06 and r²SCAN, so part of their difference is one of structure. ", "HSE06": 1.03, "HISS": 1.6, "TASK": 0.52, "r²SCAN": 1.51}], "agreement": {"margin": 0.05, "HISS against HSE06": {"on_each_member's_sign": {"agree": 2, "disagree": 0}, "on_each_pair's_order": {"agree": 0, "disagree": 0, "too_close_to_tell": 1}, "mean_difference": 0.57, "mean_absolute_difference_as_percent_of_the_mean_size": 54.8, "mean_absolute_difference_in_changes_between_members_as_percent_of_their_mean_size": null}, "TASK against HSE06": {"on_each_member's_sign": {"agree": 2, "disagree": 0}, "on_each_pair's_order": {"agree": 0, "disagree": 0, "too_close_to_tell": 1}, "mean_difference": -0.525, "mean_absolute_difference_as_percent_of_the_mean_size": 50.5, "mean_absolute_difference_in_changes_between_members_as_percent_of_their_mean_size": null}, "r²SCAN against HSE06": {"on_each_member's_sign": {"agree": 2, "disagree": 0}, "on_each_pair's_order": {"agree": 0, "disagree": 0, "too_close_to_tell": 1}, "mean_difference": -0.17, "mean_absolute_difference_as_percent_of_the_mean_size": 62.5, "mean_absolute_difference_in_changes_between_members_as_percent_of_their_mean_size": null}}}, {"quantity": "the level +4/+3 with the passivant, in eV over the valence edge of monoclinic HfO₂", "methods_and_checks": ["Plane-wave PAW DFT, with waves that fade out about a cutoff of 510 eV and end at 561, the one k-point (¼, ¼, ¼) and 0.01 eV of Gaussian smearing. The meta-GGA r²SCAN and the screened hybrid HSE06 each relaxed all the atoms, at a fixed lattice. The learned potential PET-MAD proposed the forms. Each defect is in its lowest held charge, and a group such as OH is whole unless a note says otherwise. A layer's band edges are calculated apart, in the same functional on a k-mesh, and lined up by the potential at its inner atoms. They are the bulk material's, and lack a thin layer's confinement, though a monolayer's are those of the lone sheet. A crystal's have r²SCAN's shift from spin–orbit coupling, which nothing else has, and a glass's lie in the tails of its bands. Against 10 measured activation energies of H₂'s reaction with dangling bonds and of the H's loss, with zero-point terms, HSE06 was 0.35 eV off on average (16% of their size). That missed our marks, but beat predicting no change between like cases. The others' mean misses were: HISS 0.36 eV (17%), r²SCAN 0.39 eV (18%). At the Si and Ge of a channel, its barriers counted from H₂ in the gas were on average 0.33 eV too low (21%), and its energies to free an H atom 0.48 eV too high (18%). Some of the measured barriers count from H₂ dissolved in the oxide, which could move that first error by 0.1 eV (6%) either way. Those are all in Si, SiGe, SiC or SiO₂, and no other material's, passivant's or step's energy was checked. r²SCAN's anharmonic X–H stretches were on average 2.6% from 12 measured ones, some of them on free surfaces. That failed our check, as it did no better between like cases than predicting no change. Against 10 measured levels of dangling bonds at Si and SiC under SiO₂, HSE06 was 0.58 eV off on average (28% of the gap). That failed our check, as it did no better between like cases than predicting no change. On Si its +1/0 levels were on average 0.31 eV too low (28%), and its 0/−1 levels 0.13 eV too high (12%). On SiC those of a C adatom over a second-layer C, which may not be the measured centre, were 2.01 eV too high (62%). Against 46 measured levels of main-group defects in bulk crystals, placed in the middle of such stacks' channels, HSE06 gave a value for 43, and was 0.13 eV off on average (7% of the gap). That missed our marks, but beat predicting no change between like cases. Against 24 measured levels of transition metals placed likewise, HSE06 was 0.18 eV off on average (13% of the gap). That passed our check. Against 9 measured levels in insulators, which are less surely assigned, HSE06 gave a value for 7, and was 0.54 eV off on average (8% of the insulator's calculated gap), mostly too low. That missed our marks, but beat predicting no change between like cases. Against 36 measured valence offsets at insulators, HSE06 was 0.73 eV off on average (36% of their size), mostly too low. That missed our marks, but beat predicting no change between like cases. HSE06's isotropic hyperfine couplings were a median of 22% from 9 measured ones. That missed our marks, but beat predicting no change between like cases. For monoclinic HfO₂(001) on amorphous SiO₂, the HSE06 barrier for holes from monoclinic HfO₂ into amorphous SiO₂, as a mean over its interfaces, is 0.44 eV (43%) under the median of 2 laboratories' measurements."], "members": [{"member": "at a depth of -0.2 Å (O227, which was bonded to two Hf and one Si)", "note": "In HSE06 these two charges are never the lowest together. In HSE06's charge +6 the group has come apart, as H269 has left it. In HSE06's charge +6 the passivant has left the vacancy's neighbours, and bonds only to O211 and O233. That charge's energies and levels are those of the open vacancy with the passivant beside it. In HSE06's charge +5 the group has come apart, as H269 has left it. In HSE06's charge +4 the group has come apart, as H269 has left it. In HSE06's charge +3 the group has come apart, as H269 has left it. Bare: In r²SCAN the search found a lower electronic state for charge −2, whose energy is given without a relaxation of its own. Bare: In HSE06's charge +2 every held start rebonded, so that the defect left the site at which it was made, or spread into the glass. A level to a charge that stayed includes that rearrangement, which needn't be undone when the carrier returns. Bare: In charge +2 the atoms ended in different forms in HSE06 and r²SCAN, so part of their difference is one of structure. With the passivant: In HSE06's charge +3 every held start rebonded, so that the defect left the site at which it was made, or spread into the glass. A level to a charge that stayed includes that rearrangement, which needn't be undone when the carrier returns. With the passivant: In HSE06 charge +2 lies 0.95 eV lower, by its relaxation alone, once the defect has moved to a site nearby, which isn't counted here. With the passivant: In HSE06 these atoms have left their sites in the clean stack, by up to 2.2 Å: in charge +6, O233; in charge +5 and +4, N268 and O233. The energies and levels of such a charge include that rearrangement. With the passivant: In charge +2 the atoms ended in different forms in HSE06 and r²SCAN, so part of their difference is one of structure. ", "HSE06": -0.18, "HISS": 0.11, "TASK": -0.84, "r²SCAN": -0.96}, {"member": "at a depth of 2.0 Å (O211, which was bonded to two Si)", "note": "In HSE06 these two charges are never the lowest together. In HSE06's charge +6 the group has come apart, as H269 has left it. In HSE06's charge +6 the passivant has left the vacancy's neighbours, and bonds only to O249. That charge's energies and levels are those of the open vacancy with the passivant beside it. In HSE06's charge +5 the group has come apart, as H269 has left it. In HSE06's charge +5 the passivant has left the vacancy's neighbours, and bonds only to O249. That charge's energies and levels are those of the open vacancy with the passivant beside it. Bare: In r²SCAN charge 0 lies 0.57 eV lower, by its relaxation alone, once the defect has moved to a site nearby, which isn't counted here. With the passivant: In HSE06 these atoms have left their sites in the clean stack, by up to 3.8 Å: in charge +6 and +5, Si163 and O249; in charge +4, O149; in charge +3, O249. The energies and levels of such a charge include that rearrangement. With the passivant: In charge +4 and +2 the atoms ended in different forms in HSE06 and r²SCAN, so part of their difference is one of structure. ", "HSE06": 0.57, "HISS": 0.98, "TASK": 0.06, "r²SCAN": -1.53}], "agreement": {"margin": 0.05, "HISS against HSE06": {"on_each_member's_sign": {"agree": 1, "disagree": 1}, "on_each_pair's_order": {"agree": 1, "disagree": 0}, "mean_difference": 0.35, "mean_absolute_difference_as_percent_of_the_mean_size": 93.3, "mean_absolute_difference_in_changes_between_members_as_percent_of_their_mean_size": 16.0}, "TASK against HSE06": {"on_each_member's_sign": {"agree": 2, "disagree": 0}, "on_each_pair's_order": {"agree": 1, "disagree": 0}, "mean_difference": -0.585, "mean_absolute_difference_as_percent_of_the_mean_size": 156.0, "mean_absolute_difference_in_changes_between_members_as_percent_of_their_mean_size": 20.0}, "r²SCAN against HSE06": {"on_each_member's_sign": {"agree": 1, "disagree": 1}, "on_each_pair's_order": {"agree": 0, "disagree": 1}, "mean_difference": -1.44, "mean_absolute_difference_as_percent_of_the_mean_size": 384.0, "mean_absolute_difference_in_changes_between_members_as_percent_of_their_mean_size": 176.0}}}, {"quantity": "the level +1/0 with the passivant, in eV over the valence edge of monoclinic HfO₂", "methods_and_checks": ["Plane-wave PAW DFT, with waves that fade out about a cutoff of 510 eV and end at 561, the one k-point (¼, ¼, ¼) and 0.01 eV of Gaussian smearing. The meta-GGA r²SCAN and the screened hybrid HSE06 each relaxed all the atoms, at a fixed lattice. The learned potential PET-MAD proposed the forms. Each defect is in its lowest held charge, and a group such as OH is whole unless a note says otherwise. A layer's band edges are calculated apart, in the same functional on a k-mesh, and lined up by the potential at its inner atoms. They are the bulk material's, and lack a thin layer's confinement, though a monolayer's are those of the lone sheet. A crystal's have r²SCAN's shift from spin–orbit coupling, which nothing else has, and a glass's lie in the tails of its bands. Against 10 measured activation energies of H₂'s reaction with dangling bonds and of the H's loss, with zero-point terms, HSE06 was 0.35 eV off on average (16% of their size). That missed our marks, but beat predicting no change between like cases. The others' mean misses were: HISS 0.36 eV (17%), r²SCAN 0.39 eV (18%). At the Si and Ge of a channel, its barriers counted from H₂ in the gas were on average 0.33 eV too low (21%), and its energies to free an H atom 0.48 eV too high (18%). Some of the measured barriers count from H₂ dissolved in the oxide, which could move that first error by 0.1 eV (6%) either way. Those are all in Si, SiGe, SiC or SiO₂, and no other material's, passivant's or step's energy was checked. r²SCAN's anharmonic X–H stretches were on average 2.6% from 12 measured ones, some of them on free surfaces. That failed our check, as it did no better between like cases than predicting no change. Against 10 measured levels of dangling bonds at Si and SiC under SiO₂, HSE06 was 0.58 eV off on average (28% of the gap). That failed our check, as it did no better between like cases than predicting no change. On Si its +1/0 levels were on average 0.31 eV too low (28%), and its 0/−1 levels 0.13 eV too high (12%). On SiC those of a C adatom over a second-layer C, which may not be the measured centre, were 2.01 eV too high (62%). Against 46 measured levels of main-group defects in bulk crystals, placed in the middle of such stacks' channels, HSE06 gave a value for 43, and was 0.13 eV off on average (7% of the gap). That missed our marks, but beat predicting no change between like cases. Against 24 measured levels of transition metals placed likewise, HSE06 was 0.18 eV off on average (13% of the gap). That passed our check. Against 9 measured levels in insulators, which are less surely assigned, HSE06 gave a value for 7, and was 0.54 eV off on average (8% of the insulator's calculated gap), mostly too low. That missed our marks, but beat predicting no change between like cases. Against 36 measured valence offsets at insulators, HSE06 was 0.73 eV off on average (36% of their size), mostly too low. That missed our marks, but beat predicting no change between like cases. HSE06's isotropic hyperfine couplings were a median of 22% from 9 measured ones. That missed our marks, but beat predicting no change between like cases. For monoclinic HfO₂(001) on amorphous SiO₂, the HSE06 barrier for holes from monoclinic HfO₂ into amorphous SiO₂, as a mean over its interfaces, is 0.44 eV (43%) under the median of 2 laboratories' measurements."], "members": [{"member": "at a depth of 2.0 Å (O211, which was bonded to two Si)", "note": "In HSE06's charge +6 the group has come apart, as H269 has left it. In HSE06's charge +6 the passivant has left the vacancy's neighbours, and bonds only to O249. That charge's energies and levels are those of the open vacancy with the passivant beside it. In HSE06's charge +5 the group has come apart, as H269 has left it. In HSE06's charge +5 the passivant has left the vacancy's neighbours, and bonds only to O249. That charge's energies and levels are those of the open vacancy with the passivant beside it. Bare: In r²SCAN charge 0 lies 0.57 eV lower, by its relaxation alone, once the defect has moved to a site nearby, which isn't counted here. With the passivant: In HSE06 these atoms have left their sites in the clean stack, by up to 3.8 Å: in charge +6 and +5, Si163 and O249; in charge +4, O149; in charge +3, O249. The energies and levels of such a charge include that rearrangement. With the passivant: In charge +4 and +2 the atoms ended in different forms in HSE06 and r²SCAN, so part of their difference is one of structure. ", "HSE06": 1.9, "HISS": 2.65, "TASK": 0.81, "r²SCAN": 1.15}, {"member": "at a depth of 6.2 Å (O257, which was bonded to two Si)", "note": "Bare: In HSE06 these atoms have left their sites in the clean stack, by up to 2.2 Å: in charge +2, O255. The energies and levels of such a charge include that rearrangement. Bare: In charge +2 the atoms ended in different forms in HSE06 and r²SCAN, so part of their difference is one of structure. ", "HSE06": 0.69, "HISS": 1.24, "TASK": 0.11}], "agreement": {"margin": 0.05, "HISS against HSE06": {"on_each_member's_sign": {"agree": 2, "disagree": 0}, "on_each_pair's_order": {"agree": 1, "disagree": 0}, "mean_difference": 0.65, "mean_absolute_difference_as_percent_of_the_mean_size": 50.2, "mean_absolute_difference_in_changes_between_members_as_percent_of_their_mean_size": 16.5}, "TASK against HSE06": {"on_each_member's_sign": {"agree": 2, "disagree": 0}, "on_each_pair's_order": {"agree": 1, "disagree": 0}, "mean_difference": -0.835, "mean_absolute_difference_as_percent_of_the_mean_size": 64.5, "mean_absolute_difference_in_changes_between_members_as_percent_of_their_mean_size": 42.1}}}]}